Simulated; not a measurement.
{"formula": "NaOsCl6", "space_group": "P4_2/m", "property": "Bader charges", "method": {"name": "r²SCAN+rVV10, with Bader's analysis of the density", "program": "our DFT code", "known_error": "In our tests on over 100 crystals, our DFT code's and VASP's mean charges of an element differed by 0.01 e in the median, and by about 0.3 e at most, in perchlorates, where our DFT code's match a calculation with all the electrons."}, "notes": ["A Bader charge is not an oxidation state: in a salt it's usually smaller, and in an alloy it also counts how the atoms share the space.", "Our own script averages the atoms' charges, and gives any maximum of the density on a bond between two like atoms of a non-metal or metalloid to those atoms.", "The values leave out spin–orbit coupling.", "The remaining notes are on the crystal's structure and ground state.", "Without a U, the gap in r²SCAN+rVV10 of a compound with moments on an open d shell can be several times too narrow.", "With spin–orbit coupling a gap in r²SCAN+rVV10 is usually too narrow, so it needn't be nearer the real one than the gap without.", "The magnetic orders were compared without spin–orbit coupling, which is strong on Os, and can change which is lowest.", "r²SCAN+rVV10 can choose the wrong magnetic order, or give one to a crystal that really has none."], "caution": "The crystal's structure or ground state is in some doubt; see the notes after the results.", "values": {"mean_charges_e": {"Na": 0.89, "Os": 1.73, "Cl": -0.44}, "mean_basin_volumes_Å3": {"Na": 9.4, "Os": 12.9, "Cl": 29.2}}, "structure": {"cell": {"a": 6.149, "c": 10.498}, "sites": [["Na", "2e", 0, 0, 0.25], ["Os", "2c", 0, 0.5, 0], ["Cl", "4j", 0.2133, 0.1908, 0], ["Cl", "8k", 0.2229, 0.6473, 0.1545]], "relaxed_in": "r²SCAN+rVV10", "starting_structure": "a calculated one from the Open Quantum Materials Database"}, "ground_state": {"method": "r²SCAN+rVV10", "program": "our DFT code", "energy_above_hull_meV_per_atom": 0, "magnetic_order": "antiferromagnetic"}, "notes_on_the_results": {"notes": ["The remaining notes are on the crystal's structure and ground state.", "The ground state's band edges weren't searched for again with spin–orbit coupling, so its gap with that may be too wide."]}, "run_times": {"this_property": ["Our DFT code, r²SCAN+rVV10 single point with Bader charges (32 atoms, 54 k-points, spin-polarised): 50 s on 16 vCPUs (AMD EPYC)."]}}